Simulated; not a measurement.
{"material": "amorphous SiO₂/largely crystalline HfO₂ with an oxide layer of 75% Sc and 25% V", "family": "dipole layers between amorphous silica and largely crystalline hafnia", "design": {"dopant": "V", "codopant": "Sc", "share": 75}, "added_cations_1e14_per_cm2": {"Sc": 5.44, "V": 1.81}, "method": "Learned potentials made this structure. NEP89 quenched the two films, and PET-MAD relaxed them, and then, with every mass set to 25 u, melted the middle of the stack at 5000 K, held it at 3200 K for 4.5 ps, cooled it to 1400 K in 9 ps and then to 100 K, and relaxed it. r²SCAN at 500 eV (PAW, Γ point, dipole correction) then relaxed it for up to 12 steps, towards 0.12 eV/Å. Atoms tagged 0 stayed where the potentials put them, and those tagged 2 moved as one body. The undoped stacks' and crystalline oxides' values were calculated beforehand in the DFT code, with the same PAW files. A threshold shift is the vacuum step of a blank, which is the same stack with a layer of HfO₂, less this stack's.", "check_against_measurements": "This method missed its check: for six elements, differences between mean shifts were 0.32 V off, where 0.25 was allowed and predicting no change gives 0.44. That supports a large change's direction, and not its size. The other quantities are unchecked. Measured with Sc alone, in other stacks: −0.05 V for a whole film of its oxide, with fixed charge taken out (Adachi et al., ECS Transactions 11(4), 157, 2007). No measured shift was compared for V.", "limits": "There is no silicon channel, gate metal or fixed charge, and the layer was put at the interface by hand. The potentials have no explicit long-range electrostatics. PET-MAD's energies favour large dipoles more than r²SCAN's do, so it probably exaggerates differences between layers. The slab's free faces can set its gap. The melt's height is fixed by an assumed volume for each oxide, which the added thickness mostly repeats.", "note": "This is one small glass. Its step scatters from glass to glass by 0.6 to 1.2 V, depending on the layer, so only the mean of many is a prediction. A state's shares are as the DFT code divides it among the atoms, and another division would give other shares.", "zero_of_the_shifts": "The blank only adds HfO₂ to HfO₂, which should shift nothing, yet its vacuum step lies 0.26 ± 0.05 V from that of the stack with no layer, for an unknown cause. So the zero of these shifts is unsure by about that much, and those from the blank were mostly more negative than the measured ones. This layer's mean shift is negative from the blank and positive from the stack with no layer, so the calculation doesn't show which way it moves a threshold.", "threshold_shift_of_all_cells_V": {"mean": -0.195, "standard_error": 0.083, "cells": 126, "mean_from_the_stack_with_no_layer": 0.074}, "r2SCAN": {"vacuum_step_hafnia_less_silica_eV": -1.01, "slab_gap_eV": 2.587, "highest_filled_state_shares": {"Si": 0.0, "O": 0.95, "Hf": 0.05, "Sc": 0.0, "V": 0.0}, "lowest_empty_state_shares": {"Si": 0.0, "O": 0.27, "Hf": 0.03, "Sc": 0.01, "V": 0.68}, "threshold_shift_V": -1.082, "largest_force_left_eV_per_angstrom": 0.075, "dopants": {"Sc": {"effective_coordination_number": 4.93, "oxygen_bond_angstrom": 2.092, "share_of_its_oxygens_on_Si": 0.17, "share_of_its_oxygens_on_Hf": 0.7}, "V": {"effective_coordination_number": 3.74, "oxygen_bond_angstrom": 1.72, "share_of_its_oxygens_on_Si": 0.12, "share_of_its_oxygens_on_Hf": 0.5}}, "Si_O_Si_bridges": 45, "oxygens_on_one_Si": 6, "O_O_bonds": 0}, "structure_from_the_learned_potentials": {"cell_angstrom": [10.5, 10.5, 29.0], "elements": "Si O Si Si Si O O O O Si O O Si O O O O O Si O O Si O O Si Si O Si O Si O O O O Si O O Si O Si O O O Si Si O Si Si Si O Si O O O Si O O O O O O O O Si O O O O O Si O O O Hf Hf Hf Hf Hf Hf O Hf O Hf O O O O O Hf Hf O O O O Hf O O O Hf O O O O O Hf O O O O Hf Hf Hf Hf O O O O O O O O Hf O Hf O O O Hf O O O O Hf O O O O Hf O Hf O O Hf O O O O Sc V O O O O V Sc O Sc O O O Sc Sc Sc O O O", "tags": "1111011000111011111000110010011000100100011110010011110001100100001101111212212111112121222112222111121212112122121122111121122111221122222212221111111111111111111111", "positions_angstrom": [[8.097, 8.728, 11.305], [8.516, 10.187, 11.842], [6.109, 7.204, 12.895], [2.279, 7.232, 9.457], [8.864, 7.868, 6.316], [10.043, 1.926, 11.74], [1.461, 5.965, 10.095], [5.533, 2.681, 6.654], [7.373, 4.471, 6.014], [2.384, 2.802, 8.87], [2.877, 9.506, 12.975], [9.252, 3.955, 10.277], [4.705, 4.829, 11.69], [10.433, 10.126, 8.545], [4.219, 9.961, 10.502], [8.649, 1.208, 9.714], [9.258, 7.959, 10.406], [3.27, 1.723, 9.666], [8.06, 7.488, 9.351], [9.747, 3.645, 5.365], [7.304, 3.575, 8.458], [9.928, 2.061, 5.745], [6.16, 8.79, 19.712], [9.161, 6.212, 14.505], [4.35, 5.27, 8.774], [6.373, 3.944, 7.164], [2.594, 8.11, 10.774], [0.784, 9.171, 7.533], [3.167, 4.187, 8.655], [1.592, 5.576, 11.672], [0.818, 4.174, 11.975], [6.188, 0.344, 5.635], [8.029, 0.079, 7.48], [1.421, 7.861, 8.218], [0.05, 3.231, 10.917], [2.064, 2.247, 7.406], [4.922, 0.519, 7.988], [5.848, 1.987, 11.883], [10.311, 8.581, 6.396], [8.949, 4.845, 6.147], [3.718, 6.763, 8.853], [0.733, 6.653, 12.522], [7.561, 7.816, 12.512], [8.488, 4.549, 9.002], [4.54, 0.731, 9.569], [1.906, 10.106, 6.849], [2.13, 1.106, 6.273], [8.64, 1.228, 11.33], [5.07, 1.144, 6.488], [5.334, 5.141, 7.505], [3.656, 8.972, 11.674], [5.836, 5.701, 12.4], [5.74, 1.486, 10.351], [7.784, 5.915, 9.508], [7.746, 10.481, 5.875], [3.649, 1.097, 5.689], [9.071, 6.394, 5.642], [5.101, 4.915, 10.135], [4.971, 3.314, 12.167], [9.815, 1.931, 7.374], [0.899, 1.515, 5.274], [5.256, 0.976, 13.017], [9.45, 4.824, 7.704], [9.256, 0.728, 8.313], [8.181, 7.773, 7.802], [7.981, 8.925, 5.435], [3.181, 5.332, 12.016], [7.466, 2.096, 12.042], [8.751, 1.072, 5.158], [0.097, 6.835, 14.005], [6.989, 8.522, 10.075], [1.016, 2.914, 9.685], [8.994, 6.315, 20.134], [7.094, 9.176, 23.413], [7.298, 5.124, 19.001], [8.844, 6.592, 22.314], [5.341, 1.34, 22.312], [3.543, 5.21, 19.792], [5.342, 6.59, 22.315], [9.167, 3.918, 19.035], [10.117, 4.132, 15.297], [3.76, 4.694, 16.122], [9.717, 9.918, 15.488], [6.846, 3.28, 18.332], [1.84, 10.471, 23.783], [8.605, 3.672, 16.364], [0.097, 5.183, 21.835], [0.503, 6.186, 18.145], [0.093, 9.179, 23.414], [1.842, 6.59, 22.319], [0.089, 10.433, 21.83], [1.746, 1.104, 20.195], [1.919, 6.519, 20.202], [3.59, 10.428, 21.828], [0.093, 3.927, 23.416], [7.093, 2.453, 22.024], [1.84, 2.777, 23.839], [4.42, 3.614, 19.041], [9.496, 7.67, 18.662], [1.97, 3.828, 19.728], [0.02, 1.342, 17.907], [8.844, 8.028, 23.841], [8.543, 0.895, 16.071], [5.342, 10.469, 23.784], [6.994, 10.488, 19.76], [0.093, 7.709, 22.024], [0.751, 8.834, 19.271], [3.019, 1.936, 14.816], [8.84, 10.469, 23.788], [3.465, 1.894, 19.507], [8.844, 1.341, 22.314], [3.593, 9.176, 23.412], [10.467, 0.23, 19.65], [1.842, 8.03, 23.842], [8.774, 1.3, 20.083], [1.216, 10.451, 15.731], [7.094, 10.426, 21.828], [3.592, 7.703, 22.026], [5.248, 1.157, 20.156], [9.438, 8.525, 16.814], [7.858, 9.216, 14.927], [8.496, 2.222, 17.738], [0.092, 2.461, 22.021], [1.512, 1.859, 16.35], [3.474, 8.878, 18.914], [7.093, 7.703, 22.025], [8.839, 5.219, 23.786], [2.115, 5.8, 16.526], [8.82, 9.37, 19.468], [3.218, 7.161, 15.246], [5.342, 2.777, 23.838], [3.588, 5.176, 21.832], [0.242, 4.884, 19.714], [5.888, 5.435, 17.407], [7.09, 5.177, 21.83], [3.591, 2.454, 22.025], [5.34, 5.218, 23.788], [3.591, 3.925, 23.416], [8.844, 2.778, 23.841], [1.84, 1.342, 22.31], [5.457, 6.101, 19.998], [5.343, 8.028, 23.839], [7.092, 3.925, 23.414], [1.842, 5.22, 23.795], [3.181, 1.754, 17.587], [6.96, 0.674, 17.897], [4.439, 10.116, 15.305], [5.13, 3.517, 17.147], [4.492, 1.171, 14.63], [0.332, 8.39, 14.377], [3.4, 6.419, 18.132], [0.211, 2.381, 14.844], [1.813, 8.028, 17.004], [2.155, 7.925, 18.652], [5.23, 7.689, 18.564], [6.018, 8.219, 16.771], [7.83, 7.404, 15.806], [0.991, 5.736, 14.859], [6.237, 6.934, 14.492], [4.929, 8.123, 12.284], [4.933, 6.45, 15.876], [2.445, 9.005, 14.835], [6.622, 10.315, 16.127], [5.644, 1.913, 15.669], [1.071, 3.948, 16.708], [8.073, 6.532, 17.752]]}, "structure_after_r2SCAN": {"cell_angstrom": [10.5, 10.5, 29.0], "elements": "Si O Si Si Si O O O O Si O O Si O O O O O Si O O Si O O Si Si O Si O Si O O O O Si O O Si O Si O O O Si Si O Si Si Si O Si O O O Si O O O O O O O O Si O O O O O Si O O O Hf Hf Hf Hf Hf Hf O Hf O Hf O O O O O Hf Hf O O O O Hf O O O Hf O O O O O Hf O O O O Hf Hf Hf Hf O O O O O O O O Hf O Hf O O O Hf O O O O Hf O O O O Hf O Hf O O Hf O O O O Sc V O O O O V Sc O Sc O O O Sc Sc Sc O O O", "tags": "1111011000111011111000110010011000100100011110010011110001100100001101111212212111112121222112222111121212112122121122111121122111221122222212221111111111111111111111", "positions_angstrom": [[8.174, 8.779, 11.274], [8.594, 10.241, 11.798], [6.214, 7.307, 12.927], [2.312, 7.285, 9.468], [8.864, 7.868, 6.316], [10.103, 1.982, 11.735], [1.502, 6.029, 10.126], [5.533, 2.681, 6.654], [7.373, 4.471, 6.014], [2.384, 2.802, 8.87], [3.018, 9.64, 12.962], [9.276, 4.003, 10.282], [4.784, 4.923, 11.716], [10.433, 10.126, 8.545], [4.34, 10.001, 10.496], [8.678, 1.258, 9.699], [9.306, 7.971, 10.376], [3.261, 1.714, 9.662], [8.081, 7.499, 9.352], [9.747, 3.645, 5.365], [7.304, 3.575, 8.458], [9.928, 2.061, 5.745], [6.525, 9.146, 19.745], [9.405, 6.482, 14.552], [4.35, 5.27, 8.774], [6.373, 3.944, 7.164], [2.68, 8.186, 10.76], [0.784, 9.171, 7.533], [3.167, 4.187, 8.655], [1.664, 5.655, 11.698], [0.839, 4.274, 11.987], [6.188, 0.344, 5.635], [8.029, 0.079, 7.48], [1.421, 7.861, 8.218], [0.086, 3.31, 10.934], [2.064, 2.247, 7.406], [4.922, 0.519, 7.988], [5.922, 2.08, 11.869], [10.311, 8.581, 6.396], [8.949, 4.845, 6.147], [3.718, 6.763, 8.853], [0.886, 6.779, 12.555], [7.663, 7.894, 12.502], [8.487, 4.56, 9.004], [4.575, 0.781, 9.569], [1.906, 10.106, 6.849], [2.13, 1.106, 6.273], [8.705, 1.285, 11.311], [5.07, 1.144, 6.488], [5.334, 5.141, 7.505], [3.753, 9.043, 11.674], [5.903, 5.804, 12.443], [5.741, 1.603, 10.336], [7.785, 5.93, 9.512], [7.746, 10.481, 5.875], [3.649, 1.097, 5.689], [9.071, 6.394, 5.642], [5.12, 4.97, 10.144], [5.08, 3.416, 12.203], [9.815, 1.931, 7.374], [0.899, 1.515, 5.274], [5.4, 1.079, 13.037], [9.45, 4.824, 7.704], [9.256, 0.728, 8.313], [8.181, 7.773, 7.802], [7.981, 8.925, 5.435], [3.247, 5.39, 12.037], [7.541, 2.178, 11.996], [8.751, 1.072, 5.158], [0.338, 7.085, 14.047], [7.043, 8.566, 10.07], [1.037, 2.96, 9.703], [9.364, 6.687, 20.163], [7.454, 9.547, 23.451], [7.663, 5.462, 19.045], [9.204, 6.963, 22.352], [5.701, 1.711, 22.35], [3.901, 5.576, 19.827], [5.701, 6.96, 22.354], [9.524, 4.273, 19.076], [10.412, 4.386, 15.309], [4.072, 4.979, 16.226], [10.009, 10.201, 15.463], [7.201, 3.609, 18.398], [2.2, 10.842, 23.821], [8.924, 3.94, 16.403], [0.456, 5.554, 21.873], [0.866, 6.528, 18.172], [0.453, 9.55, 23.452], [2.201, 6.961, 22.357], [0.449, 10.804, 21.868], [2.092, 1.473, 20.235], [2.284, 6.896, 20.222], [3.95, 10.799, 21.866], [0.453, 4.298, 23.454], [7.453, 2.824, 22.062], [2.2, 3.148, 23.878], [4.762, 3.969, 19.082], [9.835, 8.032, 18.662], [2.317, 4.21, 19.771], [0.368, 1.674, 17.955], [9.204, 8.399, 23.879], [8.862, 1.15, 16.147], [5.701, 10.84, 23.823], [7.337, 10.853, 19.802], [0.453, 8.08, 22.062], [1.099, 9.184, 19.286], [3.298, 2.214, 14.842], [9.2, 10.84, 23.827], [3.809, 2.252, 19.549], [9.203, 1.712, 22.352], [3.953, 9.547, 23.45], [10.825, 0.572, 19.698], [2.202, 8.401, 23.88], [9.127, 1.652, 20.112], [1.49, 10.728, 15.763], [7.454, 10.797, 21.866], [3.951, 8.073, 22.065], [5.604, 1.526, 20.197], [9.735, 8.811, 16.795], [8.136, 9.493, 14.926], [8.833, 2.526, 17.799], [0.452, 2.832, 22.059], [1.815, 2.139, 16.399], [3.823, 9.213, 18.939], [7.453, 8.074, 22.063], [9.199, 5.59, 23.824], [2.408, 6.075, 16.579], [9.167, 9.739, 19.45], [3.484, 7.407, 15.279], [5.702, 3.148, 23.876], [3.948, 5.547, 21.87], [0.585, 5.246, 19.758], [6.232, 5.746, 17.468], [7.45, 5.548, 21.868], [3.951, 2.825, 22.063], [5.7, 5.589, 23.826], [3.951, 4.296, 23.454], [9.204, 3.148, 23.88], [2.199, 1.713, 22.348], [5.8, 6.467, 20.043], [5.702, 8.399, 23.877], [7.452, 4.296, 23.452], [2.202, 5.591, 23.833], [3.508, 2.08, 17.635], [7.255, 1.018, 17.935], [4.64, 10.364, 15.373], [5.489, 3.824, 17.201], [4.742, 1.402, 14.677], [0.606, 8.639, 14.373], [3.75, 6.771, 18.135], [0.509, 2.632, 14.88], [2.149, 8.384, 17.024], [2.5, 8.266, 18.666], [5.591, 8.042, 18.613], [6.332, 8.535, 16.787], [8.098, 7.688, 15.818], [1.25, 6.036, 14.932], [6.438, 7.122, 14.523], [5.024, 8.202, 12.301], [5.193, 6.756, 15.99], [2.7, 9.25, 14.885], [6.94, 10.62, 16.179], [5.941, 2.144, 15.668], [1.368, 4.223, 16.722], [8.407, 6.872, 17.795]]}, "run_times": ["melt and quench of 2 cells with the learned potential PET-MAD, 64 runs (166 atoms): 2,687 to 6,491 s each on 4 vCPUs (AMD EPYC, Intel Xeon).", "r²SCAN relaxation, 128 runs (166 atoms): 112 to 1,077 s each on 16 vCPUs (AMD EPYC, Intel Xeon).", "HSE06 single point, 4 runs (166 atoms): 555 to 1,062 s each on 16 vCPUs (AMD EPYC, Intel Xeon)."]}